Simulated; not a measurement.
{"formula": "RbVOF3", "space_group": "Pbam", "property": "refractive index and optical absorption", "method": {"name": "r²SCAN+U by independent particles, moved to HSE06's gap, without excitons, local fields, phonons or spin–orbit coupling", "program": "dft", "known_error": "We have no test on magnets, and in our tests on 54 other crystals with direct gaps over 1.2 eV, it missed the refractive index measured below the gap by 3% on average."}, "notes": ["In a magnet one shift for all transitions is crude, and those within an ion's own shell, which colour many such crystals, are missing.", "The onsets share the error of HSE06's gap. In our tests on seven magnetic oxides of Ti or V, HSE06's gap was 0.9 to 2.2 eV wider than the measured one.", "The remaining notes are on the crystal's structure and ground state.", "In our tests on five chlorides and bromides, the gap in r²SCAN with a U was up to 1.5 eV too narrow. We have tested no fluoride, whose gap may be several eV too narrow.", "r²SCAN+U can choose the wrong magnetic order, or give one to a crystal that really has none.", "A U can give moments to a compound with one d electron that really has none, as it does the metal SrVO₃, and VO₂, whose ions really pair."], "values": {"refractive_index_at_long_wavelengths": 1.57, "electronic_permittivity": 2.48, "refractive_index_at_589_nm": 1.59, "refractive_index_at_589_nm_by_polarisation": {"along a": 1.66, "along b": 1.61, "along c": 1.5}, "birefringence_at_long_wavelengths": 0.157, "birefringence_at_589_nm": 0.169, "abbe_number": 49, "onset_of_direct_absorption_at_1_per_μm_eV": 4.38, "onset_above_band_gap_eV": 0.0, "onset_of_direct_absorption_at_10_per_μm_eV": 5.77, "direct_absorption_at_589_nm_per_μm": 0, "efficiency_of_an_ideal_solar_cell_0.5_μm_thick_by_direct_absorption_percent": 0.0}, "structure": {"cell": {"a": 8.601, "b": 11.533, "c": 3.88}, "sites": [["Rb", "4g", 0.0101, 0.2191, 0], ["V", "4h", 0.1928, 0.4827, 0.5], ["O", "4h", 0.1564, 0.0637, 0.5], ["F", "4g", 0.1656, 0.4658, 0], ["F", "4h", 0.0322, 0.6035, 0.5], ["F", "4h", 0.234, 0.8291, 0.5]], "relaxed_in": "r²SCAN+U (U = 1 eV on V)", "starting_structure": "a measured one from the Crystallography Open Database"}, "ground_state": {"method": "r²SCAN+U", "program": "dft", "energy_above_hull_meV_per_atom": 2, "magnetic_order": "antiferromagnetic"}, "notes_on_the_results": {"notes": ["Every transition is moved up by 1.83 eV, which makes the least direct gap 4.38 eV, as in HSE06. That is also its band gap.", "The transition across r²SCAN+U's least direct gap is forbidden or nearly so: its Kane energy 2|p|²/m is under 0.01 eV. The first transition at that point whose mean Kane energy is 1 eV or more lies 2.70 eV higher.", "Some polarisation reaches 1 per μm at 4.38 eV, and each has done so by 5.45 eV. But they don't all reach it at once until 6.99 eV. By axis, it is first reached at 4.38 eV along a, 4.40 eV along b and 5.44 eV along c.", "Up to 11 eV, the mean ε₂, smoothed by 0.1 eV, has 7 peaks, of which the lowest in energy and the most prominent are 0.29 at 5.8 eV, 3.7 at 7.1 eV, 3.1 at 9.5 eV and 2.9 at 10.6 eV."]}, "run_times": {"this_property": ["HSE06 single point with band energies (48 atoms, 12 k-points, bands at 4 k-points, spin-polarised): 69 s on 32 vCPUs (AMD EPYC).", "r²SCAN+U single point with independent-particle optics (48 atoms, 75 k-points, 393 bands, k·p interpolation between the k-points, spin-polarised): 4.4 min on 16 vCPUs (AMD EPYC).", "r²SCAN+U single point with independent-particle optics (48 atoms, 75 k-points, 1 k-point for the optics, 119 empty bands, spin-polarised): 1.7 min on 16 vCPUs (AMD EPYC).", "Together these used 2.2 vCPU-hours."]}}